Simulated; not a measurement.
{"formula": "Rh2Zn13", "space_group": "P-1", "property": "plasma frequency and Fermi velocity", "method": {"name": "r²SCAN", "program": "The DFT code and BoltzTraP2 26.3.1", "known_error": "In our tests on 28 metals, its plasma frequencies missed the measured ones by 13% in the median and were mostly too high, most of all in the magnets Fe and FeSn, at 1.7 and 2.6 times the measured."}, "notes": ["BoltzTraP2 interpolated the bands from 11858 irreducible k-points. The sums over the Fermi surface are at 300 K, without spin–orbit coupling. The plasma frequency is Drude's, unscreened. All electrons are taken to have one mean free path λ, which isn't calculated. Correlations that make electrons heavier are left out."], "values": {"plasma_frequency_eV": 4.61, "rms_fermi_velocity_1e5_m_per_s": 6.57, "resistivity_times_mean_free_path_1e-16_ohm_m2": 16.3, "lowest_plasma_frequency_eV": 4.22, "highest_plasma_frequency_eV": 5.03, "resistivity_times_mean_free_path_along_best_axis_1e-16_ohm_m2": 13.9, "resistivity_times_mean_free_path_along_worst_axis_1e-16_ohm_m2": 19.6}, "structure": {"cell": {"a": 5.119, "b": 6.483, "c": 6.774, "alpha": 93.2, "beta": 106.85, "gamma": 98.59}, "sites": [["Rh", "2i", 0.2765, 0.1412, 0.3748], ["Zn", "1a", 0, 0, 0], ["Zn", "2i", 0.0364, 0.6047, 0.8504], ["Zn", "2i", 0.0792, 0.2319, 0.7011], ["Zn", "2i", 0.2569, 0.8983, 0.675], ["Zn", "2i", 0.2763, 0.5299, 0.5257], ["Zn", "2i", 0.3839, 0.7616, 0.2345], ["Zn", "2i", 0.424, 0.3261, 0.0791]], "relaxed_in": "r²SCAN", "starting_structure": "a calculated one from the Alexandria database"}, "ground_state": {"method": "r²SCAN", "program": "dft", "energy_above_hull_meV_per_atom": 46, "magnetic_order": "none"}, "notes_on_the_results": {"notes": ["The plasma frequency is 5.03 eV at 18° from [01−1], 4.53 at 11° from the normal to the bc plane and 4.22 at 12° from [011], with a root mean square of 4.61. On their own k-mesh, these sums have 0.27 states per eV and atom at the Fermi level.", "The resistivity times λ is 13.9 × 10⁻¹⁶ Ω m² at 15° from [01−1], 16.4 at 10° from the normal to the bc plane and 19.6 at 16° from [011], with a harmonic mean of 16.3."]}, "run_times": {"this_property": ["r²SCAN single point with band energies, 17 runs (15 atoms, 210 k-points): from 20 s (bands at 182 k-points) to 91 s (bands at 1,694 k-points) on 16 vCPUs (AMD EPYC), summing to 17 min.", "BoltzTraP2, band interpolation and Boltzmann transport, 3 runs (15 atoms, 6 bands): from 5 s (182 irreducible k-points) to 13 s (1,444 irreducible k-points) on 4 vCPUs (AMD EPYC), summing to 25 s.", "BoltzTraP2, band interpolation and Boltzmann transport, 2 runs (15 atoms, 6 bands): 3.0 min (3,980 irreducible k-points) and 6.6 min (11,858 irreducible k-points) on 32 vCPUs.", "Together these used 9.6 vCPU-hours."]}}